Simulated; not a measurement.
{"formula": "SrLaInO4", "space_group": "Pca2_1", "property": "point defect", "of": {"defect": "F on O's site", "site": ["O", "4a", 0.1744, 0.7756, 0.0823]}, "method": {"name": "r²SCAN supercell at one k-point, searched from several starting structures in PBEsol, corrected for its size, and set against HSE06's band edges", "program": "VASP 6.6.1, with our DFT code for the band edges and the permittivity, and pydefect 0.10.1 for the correction"}, "notes": ["The remaining notes are on the crystal's structure and ground state.", "The gap in r²SCAN is typically 20 to 30% too narrow, by our tests."], "caution": "Some of these results are doubtful; see the notes after them.", "values": {"host_band_gap_eV": 4.31, "stable_charges": [1, -1], "further_charges_may_be_stable": true, "transition_levels": [{"charges": "+1/-1", "above_valence_band_eV": 3.69, "below_conduction_band_eV": 0.62}], "formation_energy_with_fermi_level_at_valence_band_top_eV": {"+1": -1.89, "-1": 5.48}, "formation_energy_with_fermi_level_in_mid_gap_eV": 0.27, "growth_for_these_energies": {"favours_the_defect": "most", "chemical_potentials_from_elements_at_0_K_eV": {"F": -5.01, "O": -3.25}, "in_equilibrium_with": ["the phases into which the crystal would decompose, in its place", "elemental In", "solid SrO from the Materials Project", "solid SrIn₂O₄ from the Materials Project", "solid SrF₂ from the Materials Project"]}}, "structure": {"cell": {"a": 12.557, "b": 5.945, "c": 5.86}, "sites": [["Sr", "4a", 0.1477, 0.2067, 0], ["La", "4a", 0.146, 0.6932, 0.4808], ["In", "4a", 0.0005, 0.2461, 0.4895], ["O", "4a", 0.0281, 0.46, 0.7804], ["O", "4a", 0.0324, 0.9511, 0.69], ["O", "4a", 0.1696, 0.3008, 0.4138], ["O", "4a", 0.1744, 0.7756, 0.0823]], "relaxed_in": "r²SCAN", "starting_structure": "a calculated one from the Materials Project"}, "ground_state": {"method": "r²SCAN", "program": "our DFT code", "energy_above_hull_meV_per_atom": 35, "magnetic_order": "none"}, "notes_on_the_results": {"notes": ["Charges from +1 to −1 were calculated, in a supercell of 112 atoms whose images lie 11.9 Å apart. There, at one mean-value k-point, away from Γ, VASP relaxed 13 defect structures with PBEsol, and then, with r²SCAN, the best at each charge that the defect held. A relaxation stops, often at its first step in the second functional, once it is predicted to gain under 4 meV more in the first or 8 meV in the second, and that gain is counted. One that runs out of steps may have up to 50 meV left. The size correction (after Kumagai and Oba) uses a static permittivity of 17.6 to 17.9 by axis. Of three sites it is on the one that is lowest at a charge of +1, by 0.01 and 0.19 eV in PBEsol. Its other charges were started only there, and on another site its levels may differ. Of the four sites that O has, only three were calculated.", "Aligned by the mean electrostatic potential, HSE06's valence-band top lies 0.64 eV below r²SCAN's, and its conduction-band bottom 0.17 eV above r²SCAN's, whose gap is 3.50 eV with the supercell's settings. Unless it is said below, a deep level stays put while those edges move, so its depth changes by that edge's shift.", "The level (+1/−1) takes more than one electron at once, but there the charge 0 lies 0.02 eV higher with its electron self-trapped (and its self-interaction taken out), so near that a negative U isn't shown.", "At a charge of +1, it has 1 In at 2.46 Å, 2 La at 2.51 to 2.55 Å and 1 Sr at 2.64 Å, where O had 1 In at 2.27 Å, 2 La at 2.38 to 2.41 Å and 1 Sr at 2.63 Å. At a charge of −1, it has 2 La at 2.43 to 2.51 Å, 2 Sr at 2.49 to 2.52 Å and 3 O at 2.69 to 2.82 Å, where O had 1 In at 2.27 Å, 2 La at 2.38 to 2.41 Å and 1 Sr at 2.63 Å (of which 1 In is now 3.34 Å away), and lies 1.6 Å off the site.", "These energies put the crystal 35 meV per atom above its competing phases of other formulas, so it is taken as level with them, which narrows the chemical potentials' range or fixes them.", "The following capture's numbers are only for information, and aren't settled, since one of its two states is never stable. At a charge of 0 the defect can capture a hole from the valence-band top, which frees 3.71 eV. The atoms then move, by 6.4 amu^½ Å in mass-weighted distance, and give 1.78 eV to phonons, so the emission peaks at 1.93 eV. Of that relaxation, 0.32 eV is the correction for the cell's size, mostly for the ions' polarisation beyond it. The motion and its forces are only those within the cell. By the forces that set off that motion, the phonons' mean energy is 38 meV, and so the Huang–Rhys factor is 47. That makes the band 0.61 eV wide at half its height in the cold, and 0.77 eV at 300 K. The two states' parabolas cross 0.53 eV up, which is the classical barrier to capture without light. Any error in HSE06's gap passes into these energies. This capture is at the level (+1/0), 3.71 eV above the valence-band top and 0.60 eV below the conduction-band bottom. That isn't among the levels above, since the state at a charge of 0 misses being stable by 0.02 eV where it comes nearest. In that state the electron traps itself. 33% of its orbital is on one In, with 34% in all on four O nearby. The In's 5 bonds to O, of 2.12 to 2.15 Å, lengthen by 0.07 Å, and its bond to F, of 2.46 Å, lengthens by 0.83 Å.", "At a charge of −1 the extra electrons spread widely from each of the search's usual starting structures that settled in PBEsol, whose conduction band lies too low. So four distorted starting structures were relaxed again at a k-point where that band lies 0.64 eV higher. The lowest structure that kept those electrons localised was relaxed in r²SCAN at the usual k-point, and kept them there too.", "With the Fermi level at the valence-band top, the formation energy is 1.82 eV at a charge of 0. By these runs that charge is never stable.", "F₂ and O₂ are taken as no richer than at 1000 K and 1 bar, and all else is at 0 K. With the Fermi level less than 1.89 eV above the valence-band top its energy is below zero, so it would form until it had pushed the Fermi level back.", "Only the nearest neighbours are listed, so longer bonds may be left out. HSE06 often makes so wide a gap too narrow, by a few tenths of an eV or, in the widest, by over 2 eV, so levels may lie further from one edge or both than is given, and one just inside the true gap may be missed. The edges' error also passes into the formation energies of charged states, and of those with a shallow or localised carrier."], "on_the_method": {"known_error": "Twenty donors' levels were 0.15 eV from measured ones on average, but the seven deeper than 0.1 eV were 0.4 off and the worst 1.4; formation energies were 0.5 eV off for Schottky and Frenkel pairs, nearly all in halides, and a like calculation of neutral oxygen vacancies was 0.8 eV off."}}, "run_times": {"this_property": ["Our DFT code, r²SCAN single point (28 atoms, 24 k-points): 27 s on 4 vCPUs (Intel Xeon 6975P-C).", "Our DFT code, HSE06 single point with band energies (28 atoms, 18 k-points, bands at 1 k-point): 2.5 min on 16 vCPUs (AMD EPYC).", "Our DFT code, r²SCAN single point with band energies (28 atoms, 75 k-points, bands at 4 k-points): 16 s on 4 vCPUs (AMD EPYC 9R05).", "Our DFT code, r²SCAN DFPT Γ-point phonons, permittivity and Born charges with their ground state (28 atoms, 24 k-points, further k-points of its own for the field's response): 7.1 min on 4 vCPUs (Intel Xeon 6975P-C).", "pydefect, finite-size charge corrections, 16 runs: 2 to 3 s each on 4 vCPUs, summing to 36 s.", "Its runs, timed or not, include those on the perfect crystal, and any on an element, but not those behind its hull of competing phases."]}}